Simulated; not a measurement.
{"formula": "PtSn2", "space_group": "P2_1/c", "property": "relaxed structure and formation energy", "method": {"name": "r²SCAN", "program": "our DFT code", "known_error": "On alloys and other crystals with few anions or none in our tests, it missed measured formation enthalpies by 0.05 eV per atom and volumes by 1.5% on average. Its competing phases and elements may have used any of our builds. Put on one zero, their energies agreed within 0.13 meV per atom in nine of ten, but about one magnetic run in fifty ended in another state."}, "notes": ["A learned potential took the relaxation's first steps, and DFT finished it. No distortion of lower symmetry was looked for, except any that an order of spins or orbitals brings, so the crystal may be unstable against one.", "The values with spin–orbit coupling rest on a further run, with no atom moved. All the others leave it out. In our tests on six compounds, our DFT code and VASP differed by 0.01 eV per atom on average in the coupling's effect on the formation energy.", "The hull is built from a list of measured and predicted phases of these elements, in the same method. Most of those were relaxed by a learned potential and then loosely by DFT, which in a few left the potential's cell as it was.", "In our tests the cohesive energies of 22 transition metals missed by 0.4 eV per atom on average, and a compound carries its elements' errors in proportion.", "The states at the Fermi level are averaged over about 0.1 eV.", "A label such as Sn1 counts that element's sites, in the structure's order.", "The formation energy is relative to fcc Pt and grey Sn.", "r²SCAN puts grey tin, the reference for Sn, about 0.1 eV per atom too far below white tin, the metal (against the real difference in Mehl et al., arXiv:2010.07168). So a metal's formation energy can be about 0.1 eV too high for each Sn atom, as our fit to measured intermetallics also finds, with a wide scatter. That changes its energy above the hull only where elemental Sn is a competing phase."], "structure": {"cell": {"a": 6.936, "b": 6.599, "c": 6.9, "beta": 118.05}, "sites": [["Pt", "4e", 0.2287, 0.0042, 0.2089], ["Sn", "4e", 0.1496, 0.634, 0.3152], ["Sn", "4e", 0.361, 0.1331, 0.6277]], "relaxed_in": "r²SCAN", "before_relaxation": {"source": "a calculated one from the Open Quantum Materials Database", "space_group": "P2_1/c", "cell": {"a": 6.957, "b": 6.661, "c": 6.911, "beta": 118.14}, "sites": [["Pt", "4e", 0.2262, 0.0052, 0.2034], ["Sn", "4e", 0.1488, 0.6341, 0.3073], ["Sn", "4e", 0.3629, 0.1355, 0.6248]]}}, "values": {"formation_energy_eV_per_atom": -0.424, "energy_above_hull_meV_per_atom": 14, "cohesive_energy_eV_per_atom": 4.49, "band_gap_eV": 0.0, "states_at_fermi_level_per_eV_per_atom": 0.43, "unenhanced_sommerfeld_coefficient_mJ_per_K2_per_mol_of_atoms": 1.02, "density_g_per_cm3": 10.31, "volume_Å3_per_atom": 23.23, "magnetic_order": "none", "formation_energy_with_spin_orbit_eV_per_atom": -0.404, "band_gap_with_spin_orbit_eV": 0.0, "states_at_fermi_level_with_spin_orbit_per_eV_per_atom": 0.43, "dimensions_of_bonding": 3, "is_polar": false, "nearest_neighbours_Å": {"Pt–Sn": 2.67}, "neighbours": {"Pt": "6 Sn at 2.67 to 2.72 Å and 1 Pt at 3.13 Å", "Sn1": "3 Pt (1 at 2.67, 1 at 2.68 and 1 at 2.69 Å) and 2 Sn at 2.95 and 3.42 Å", "Sn2": "3 Pt (1 at 2.68, 1 at 2.71 and 1 at 2.72 Å) and 2 Sn at 2.95 and 3.42 Å"}, "lowest_mixture_of_other_formulas": [{"formula": "Pt2Sn3", "space_group": "P6_3/mmc", "share_of_atoms": 0.833, "formation_energy_eV_per_atom": -0.511, "structure_is_from": "the Materials Project"}, {"formula": "Sn", "share_of_atoms": 0.167}], "energy_above_that_mixture_meV_per_atom": 2}, "measured": ["Measured on Sn2Pt (Fm-3m): volume 22.25 Å³/atom (diffraction).", "Measured on Sn2Pt (Fm-3m): volume 22.19 Å³/atom (diffraction)."], "notes_on_the_results": {"notes": ["The crystal lies 14 meV per atom above another structure of this formula, a measured one (COD 1539835) in space group Fm-3m. That structure has a formation energy of −0.438 eV per atom and 22.6 Å³ per atom, and is listed with 3 atoms in its primitive cell. On its own mesh of k-points, that structure's gap is zero in r²SCAN.", "No lower state came from starting with parallel spins."]}, "run_times": {"relaxation_and_ground_state": ["The learned potential PET-MAD, first guess at the structure, which DFT may not use (12 atoms): 11 s on 4 vCPUs (AMD EPYC).", "Our DFT code, r²SCAN single point, 2 runs (12 atoms): 22 s (120 k-points, light settings) and 28 s (32 k-points, spin-polarised) on 4 vCPUs (Intel Xeon).", "Our DFT code, r²SCAN single point, 3 runs (12 atoms): from 5 s (120 k-points, spin-polarised, light settings) to 23 s (300 k-points) on 16 vCPUs, summing to 49 s.", "Our DFT code, r²SCAN relaxation, 2 runs (12 atoms): 13 s (144 k-points, 7 steps) and 40 s (300 k-points, 6 steps) on 16 vCPUs.", "Our DFT code, r²SCAN single point with band energies (12 atoms, 180 k-points, bands at 255 k-points): 11 s on 16 vCPUs (AMD EPYC).", "Our DFT code, r²SCAN single point with density of states (12 atoms, 72 k-points, 576-point k-mesh for the density of states): 15 s on 16 vCPUs (Intel Xeon).", "Our DFT code, r²SCAN+SOC single point with density of states (12 atoms, 72 k-points, 576-point k-mesh for the density of states): 1.8 min on 16 vCPUs (Intel Xeon).", "Together these used 67 vCPU-minutes."]}}